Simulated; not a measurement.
{"formula": "CaS3O10", "space_group": "P2_1/c", "property": "phonon spectrum", "method": {"name": "harmonic phonons by finite displacements in r²SCAN", "program": "The DFT code for the forces and phonopy 4.13 for the interpolation, with our own scripts for the force constants and sums", "known_error": "In our tests of r²SCAN on insulators without moments, the highest optical frequency at Γ, without any longitudinal shift, was typically 1.3% from the measured one (91 crystals) and the entropy at 298 K 1.2% (62), with nine in ten within about 6 and 4%, but one soft polar mode was 30% too low."}, "notes": ["The force constants are from frozen waves at 8 distinct wavevectors, on a superlattice that is at least 16 Å across.", "The LO–TO splitting is from Born charges and ε∞ found by perturbation theory with r²SCAN.", "The optical frequencies at Γ are without the shift of the longitudinal modes.", "The sums over the modes are given whether or not the crystal survives to each temperature, and leave out anharmonicity and thermal expansion.", "An instability between the calculated wavevectors could be missed, as could a weak one to a uniform strain.", "The Debye temperature is that of a Debye spectrum with the same mean frequency, and can lie far from the usual one, which rests on the sound waves.", "The dispersion's lines are in the reciprocal axes of the conventional cell, and run from Γ up to the wave that doubles the primitive cell. A point with * is interpolated, which is least sure for the lowest branches, and can make a real mode imaginary. At ζ = 0 the longitudinal modes have their shift for that direction. Only the lowest and the highest modes are listed, and … stands for the rest.", "Wavevectors q are in the reciprocal axes of the conventional cell.", "The remaining notes are on the crystal's structure and ground state.", "The gap in r²SCAN is typically 20 to 30% too narrow, by our tests."], "values": {"has_imaginary_modes": false, "highest_frequency_cm-1": 1429, "optical_frequencies_at_gamma_cm-1": [48, 50, 56, 57, 60, 72, 72, 72, 76, 83, 87, 92, 93, 93, 96, 96, 96, 99, 104, 109, 111, 112, 116, 120, 120, 124, 126, 129, 135, 136, 137, 139, 141, 142, 143, 147, 154, 168, 168, 171, 179, 181, 183, 183, 195, 199, 203, 207, 207, 209, 212, 212, 216, 219, 220, 223, 225, 247, 251, 255, 257, 292, 292, 294, 299, 316, 319, 321, 322, 325, 328, 330, 333, 348, 348, 348, 350, 370, 373, 373, 376, 430, 432, 433, 438, 494, 500, 506, 510, 512, 513, 516, 518, 526, 528, 530, 534, 542, 548, 551, 557, 558, 561, 562, 563, 564, 568, 572, 578, 589, 595, 597, 600, 625, 627, 630, 631, 632, 633, 634, 637, 696, 700, 706, 716, 843, 845, 848, 853, 855, 861, 868, 883, 1096, 1096, 1098, 1100, 1117, 1118, 1118, 1118, 1202, 1206, 1209, 1209, 1292, 1293, 1297, 1303, 1314, 1315, 1322, 1323, 1324, 1329, 1335, 1337, 1345, 1369, 1372, 1383, 1384, 1394, 1400, 1403], "highest_longitudinal_frequency_at_gamma_cm-1": 1429, "frequencies_at_zone_boundary_cm-1": {"q = (1/2, 1/2, 0)": [36, 36, 54, 54, 58, 58, 69, 69, 73, 73, 74, 74, 81, 81, 86, 86, 89, 89, 95, 95, 101, 101, 105, 105, 112, 112, 114, 114, 123, 123, 126, 126, 133, 133, 140, 140, 154, 154, 162, 162, 174, 174, 181, 181, 186, 186, 193, 193, 201, 201, 205, 205, 216, 216, 220, 220, 228, 228, 242, 242, 253, 253, 255, 255, 293, 293, 294, 294, 318, 318, 324, 324, 328, 328, 330, 330, 349, 349, 351, 351, 372, 372, 375, 375, 431, 431, 436, 436, 500, 500, 511, 511, 512, 512, 514, 514, 526, 526, 530, 530, 547, 547, 557, 557, 560, 560, 561, 561, 564, 564, 578, 578, 591, 591, 603, 603, 627, 627, 630, 630, 635, 635, 636, 636, 701, 701, 710, 710, 845, 845, 852, 852, 853, 853, 882, 882, 1096, 1096, 1100, 1100, 1118, 1118, 1119, 1119, 1204, 1204, 1209, 1209, 1297, 1297, 1300, 1300, 1318, 1318, 1324, 1324, 1335, 1335, 1338, 1338, 1354, 1354, 1368, 1368, 1383, 1383, 1426, 1426], "q = (1/2, 0, 0)": [37, 45, 49, 54, 61, 63, 63, 67, 69, 70, 71, 77, 83, 86, 87, 89, 91, 92, 93, 98, 98, 102, 104, 106, 112, 113, 117, 120, 121, 125, 131, 132, 133, 135, 139, 140, 145, 148, 150, 150, 167, 170, 173, 181, 185, 188, 192, 194, 202, 203, 208, 210, 211, 217, 220, 220, 222, 225, 226, 234, 252, 255, 255, 259, 294, 294, 296, 296, 317, 319, 320, 325, 327, 328, 329, 330, 348, 350, 350, 352, 371, 373, 373, 375, 431, 432, 433, 437, 503, 505, 506, 509, 511, 513, 513, 518, 525, 527, 530, 531, 545, 547, 551, 556, 559, 562, 563, 564, 571, 573, 576, 577, 589, 591, 599, 608, 625, 628, 631, 631, 632, 634, 639, 640, 699, 707, 708, 713, 844, 845, 848, 854, 864, 865, 869, 881, 1097, 1099, 1100, 1101, 1117, 1118, 1118, 1119, 1202, 1207, 1209, 1210, 1291, 1297, 1300, 1304, 1314, 1318, 1322, 1328, 1330, 1331, 1334, 1336, 1356, 1357, 1357, 1372, 1392, 1401, 1414, 1426], "q = (1/2, 0, 1/2)": [37, 37, 45, 45, 48, 48, 69, 69, 73, 73, 79, 79, 81, 81, 90, 90, 92, 92, 99, 99, 104, 104, 108, 108, 112, 112, 116, 116, 125, 125, 127, 127, 132, 132, 140, 140, 145, 145, 150, 150, 170, 170, 181, 181, 185, 185, 186, 186, 206, 206, 208, 208, 215, 215, 219, 219, 224, 224, 228, 228, 252, 252, 261, 261, 293, 293, 295, 295, 318, 318, 322, 322, 328, 328, 330, 330, 349, 349, 350, 350, 373, 373, 373, 373, 431, 431, 436, 436, 502, 502, 506, 506, 511, 511, 515, 515, 527, 527, 530, 530, 545, 545, 555, 555, 562, 562, 564, 564, 568, 568, 578, 578, 590, 590, 602, 602, 626, 626, 632, 632, 633, 633, 636, 636, 701, 701, 717, 717, 846, 846, 851, 851, 860, 860, 877, 877, 1097, 1097, 1102, 1102, 1118, 1118, 1119, 1119, 1205, 1205, 1209, 1209, 1292, 1292, 1302, 1302, 1314, 1314, 1328, 1328, 1331, 1331, 1336, 1336, 1350, 1350, 1368, 1368, 1396, 1396, 1423, 1423], "q = (0, 1/2, 0)": [38, 38, 49, 49, 54, 54, 60, 60, 73, 73, 80, 80, 85, 85, 86, 86, 89, 89, 94, 94, 99, 99, 106, 106, 111, 111, 121, 121, 123, 123, 126, 126, 138, 138, 142, 142, 144, 144, 155, 155, 175, 175, 180, 180, 186, 186, 193, 193, 200, 200, 206, 206, 211, 211, 216, 216, 226, 226, 237, 237, 250, 250, 252, 252, 292, 292, 298, 298, 319, 319, 322, 322, 327, 327, 331, 331, 348, 348, 350, 350, 372, 372, 375, 375, 432, 432, 435, 435, 496, 496, 511, 511, 513, 513, 526, 526, 527, 527, 531, 531, 546, 546, 553, 553, 562, 562, 563, 563, 566, 566, 580, 580, 594, 594, 597, 597, 627, 627, 629, 629, 635, 635, 637, 637, 698, 698, 711, 711, 843, 843, 854, 854, 859, 859, 883, 883, 1096, 1096, 1099, 1099, 1118, 1118, 1119, 1119, 1205, 1205, 1210, 1210, 1295, 1295, 1302, 1302, 1322, 1322, 1325, 1325, 1329, 1329, 1336, 1336, 1357, 1357, 1377, 1377, 1392, 1392, 1409, 1409], "q = (0, 0, 1/2)": [42, 42, 49, 49, 54, 54, 58, 58, 72, 72, 76, 76, 79, 79, 87, 87, 93, 93, 96, 96, 102, 102, 109, 109, 112, 112, 116, 116, 123, 123, 132, 132, 137, 137, 141, 141, 144, 144, 152, 152, 167, 167, 177, 177, 185, 185, 191, 191, 202, 202, 209, 209, 211, 211, 216, 216, 221, 221, 224, 224, 253, 253, 254, 254, 293, 293, 304, 304, 317, 317, 322, 322, 328, 328, 331, 331, 348, 348, 350, 350, 371, 371, 375, 375, 431, 431, 436, 436, 506, 506, 510, 510, 512, 512, 520, 520, 528, 528, 534, 534, 547, 547, 555, 555, 561, 561, 565, 565, 571, 571, 575, 575, 593, 593, 602, 602, 626, 626, 630, 630, 634, 634, 642, 642, 702, 702, 708, 708, 845, 845, 854, 854, 866, 866, 876, 876, 1096, 1096, 1099, 1099, 1117, 1117, 1119, 1119, 1206, 1206, 1210, 1210, 1292, 1292, 1300, 1300, 1315, 1315, 1322, 1322, 1326, 1326, 1338, 1338, 1367, 1367, 1385, 1385, 1388, 1388, 1406, 1406], "q = (1/2, 1/2, 1/2)": [43, 43, 54, 54, 58, 58, 68, 68, 75, 75, 76, 76, 84, 84, 91, 91, 92, 92, 94, 94, 100, 100, 105, 105, 108, 108, 116, 116, 117, 117, 126, 126, 138, 138, 140, 140, 149, 149, 152, 152, 181, 181, 181, 181, 185, 185, 188, 188, 203, 203, 204, 204, 213, 213, 219, 219, 232, 232, 239, 239, 254, 254, 256, 256, 294, 294, 294, 294, 318, 318, 324, 324, 329, 329, 330, 330, 349, 349, 350, 350, 372, 372, 375, 375, 432, 432, 435, 435, 501, 501, 508, 508, 512, 512, 514, 514, 527, 527, 530, 530, 548, 548, 554, 554, 562, 562, 563, 563, 566, 566, 578, 578, 591, 591, 601, 601, 628, 628, 629, 629, 635, 635, 637, 637, 703, 703, 710, 710, 846, 846, 851, 851, 854, 854, 882, 882, 1097, 1097, 1101, 1101, 1118, 1118, 1119, 1119, 1204, 1204, 1209, 1209, 1295, 1295, 1304, 1304, 1323, 1323, 1324, 1324, 1330, 1330, 1333, 1333, 1357, 1357, 1366, 1366, 1384, 1384, 1426, 1426], "q = (0, 1/2, 1/2)": [44, 44, 50, 50, 57, 57, 63, 63, 72, 72, 73, 73, 82, 82, 82, 82, 89, 89, 94, 94, 104, 104, 107, 107, 108, 108, 115, 115, 120, 120, 134, 134, 138, 138, 142, 142, 153, 153, 154, 154, 172, 172, 181, 181, 188, 188, 190, 190, 203, 203, 209, 209, 211, 211, 217, 217, 226, 226, 231, 231, 251, 251, 253, 253, 294, 294, 298, 298, 319, 319, 322, 322, 328, 328, 329, 329, 349, 349, 350, 350, 374, 374, 374, 374, 432, 432, 435, 435, 507, 507, 511, 511, 512, 512, 515, 515, 529, 529, 529, 529, 551, 551, 552, 552, 560, 560, 562, 562, 572, 572, 574, 574, 594, 594, 599, 599, 626, 626, 630, 630, 634, 634, 637, 637, 704, 704, 706, 706, 845, 845, 850, 850, 866, 866, 878, 878, 1096, 1096, 1099, 1099, 1118, 1118, 1119, 1119, 1205, 1205, 1209, 1209, 1297, 1297, 1300, 1300, 1322, 1322, 1326, 1326, 1330, 1330, 1330, 1330, 1363, 1363, 1371, 1371, 1396, 1396, 1408, 1408]}, "dispersion_cm-1": {"(ζ, 0, 0)": {"ζ = 0": [0, 0, 0, 48, 50, 56, 57, 60, 72, 72, 72, 76, 83, 87, 92, 93, 93, "…", 1384, 1390, 1394, 1403, 1413], "ζ = 1/4*": [34, 38, 42, 42, 53, 55, 56, 67, 69, 74, 76, 80, 82, 84, 88, "…", 1378, 1392, 1395, 1414, 1418], "ζ = 1/2": [37, 45, 49, 54, 61, 63, 63, 67, 69, 70, 71, 77, 83, 86, 87, "…", 1372, 1392, 1401, 1414, 1426]}, "(0, ζ, 0)": {"ζ = 0": [0, 0, 0, 48, 50, 56, 57, 60, 72, 72, 72, 76, 83, 87, 92, 93, 93, "…", 1384, 1384, 1394, 1400, 1411], "ζ = 1/4*": [21, 30, 41, 47, 51, 53, 56, 65, 71, 73, 74, 76, 85, 85, 89, "…", 1381, 1390, 1393, 1405, 1410], "ζ = 1/2": [38, 38, 49, 49, 54, 54, 60, 60, 73, 73, 81, 81, 85, 85, 86, 86, 89, 89, 94, 94, 99, 99, 106, 106, 111, 111, 121, 121, 123, 123, "…", 1336, 1336, 1357, 1357, 1377, 1377, 1392, 1392, 1409, 1409]}, "(0, 0, ζ)": {"ζ = 0": [0, 0, 0, 48, 50, 56, 57, 60, 72, 72, 72, 76, 83, 87, 92, 93, 93, "…", 1383, 1384, 1394, 1403, 1407], "ζ = 1/4*": [23, 27, 37, 50, 51, 56, 56, 63, 67, 71, 73, 77, 83, 83, 90, "…", 1384, 1385, 1392, 1405, 1407], "ζ = 1/2": [42, 42, 49, 49, 54, 54, 58, 58, 72, 72, 76, 76, 79, 79, 87, 87, 93, 93, 96, 96, 102, 102, 109, 109, 112, 112, 116, 116, 123, 123, "…", 1338, 1338, 1367, 1367, 1385, 1385, 1388, 1388, 1406, 1406]}}, "density_of_states": {"bin_width_cm-1": 100, "percent_of_modes": [12, 16, 12, 10, 3, 16, 6, 2, 5, 0, 2, 3, 4, 9, 1]}, "mean_frequency_cm-1": 524, "mean_frequency_by_element_cm-1": {"Ca": 192, "S": 666, "O": 515}, "debye_temperature_of_the_mean_frequency_K": 1006, "widest_gap_cm-1": 211, "branch_groups": [{"branches": 64, "range_cm-1": [0, 277], "kinetic_energy_percent": {"O": 66, "Ca": 18, "S": 16}}, {"branches": 4, "range_cm-1": [292, 309], "kinetic_energy_percent": {"O": 87, "S": 10}}, {"branches": 8, "range_cm-1": [316, 333], "kinetic_energy_percent": {"O": 89, "S": 11}}, {"branches": 4, "range_cm-1": [347, 352], "kinetic_energy_percent": {"O": 80, "S": 19}}, {"branches": 4, "range_cm-1": [370, 376], "kinetic_energy_percent": {"O": 93}}, {"branches": 4, "range_cm-1": [430, 438], "kinetic_energy_percent": {"O": 98}}, {"branches": 24, "range_cm-1": [494, 580], "kinetic_energy_percent": {"O": 73, "S": 27}}, {"branches": 4, "range_cm-1": [589, 610], "kinetic_energy_percent": {"O": 79, "S": 21}}, {"branches": 8, "range_cm-1": [625, 649], "kinetic_energy_percent": {"O": 70, "S": 29}}, {"branches": 4, "range_cm-1": [696, 719], "kinetic_energy_percent": {"O": 77, "S": 23}}, {"branches": 8, "range_cm-1": [843, 885], "kinetic_energy_percent": {"O": 72, "S": 28}}, {"branches": 4, "range_cm-1": [1096, 1104], "kinetic_energy_percent": {"O": 93}}, {"branches": 4, "range_cm-1": [1117, 1120], "kinetic_energy_percent": {"O": 93}}, {"branches": 4, "range_cm-1": [1201, 1210], "kinetic_energy_percent": {"O": 73, "S": 27}}, {"branches": 4, "range_cm-1": [1291, 1305], "kinetic_energy_percent": {"O": 56, "S": 44}}, {"branches": 16, "range_cm-1": [1313, 1429], "kinetic_energy_percent": {"O": 55, "S": 45}}], "zero_point_energy_meV_per_atom": 97.5, "vibrational_free_energy_meV_per_atom": {"50 K": 97, "100 K": 95, "200 K": 86, "298 K": 70, "600 K": -9, "1000 K": -164}, "vibrational_entropy_J_per_K_mol_atoms": {"50 K": 1.9, "100 K": 5.7, "200 K": 12.6, "298 K": 18.3, "600 K": 31.2, "1000 K": 42.6}, "isochoric_heat_capacity_J_per_K_mol_atoms": {"50 K": 3.6, "100 K": 7.5, "200 K": 12.6, "298 K": 15.9, "600 K": 21.0, "1000 K": 23.2}, "isochoric_specific_heat_at_298_K_J_per_g_K": 0.75, "mean_on_site_force_constant_N_per_m": {"Ca": 102, "S": 1266, "O": 402}, "rms_displacement_along_one_axis_at_298_K_Å": {"Ca": 0.104, "S": 0.102, "O": 0.144}, "rms_displacement_along_one_axis_at_0_K_Å": {"Ca": 0.052, "S": 0.046, "O": 0.069}, "rms_displacement_by_axis_at_298_K_Å": {"Ca": {"a": 0.103, "b": 0.108, "c": 0.103}, "S": {"a": 0.104, "b": 0.102, "c": 0.103}, "O": {"a": 0.151, "b": 0.141, "c": 0.144}}}, "structure": {"cell": {"a": 8.425, "b": 9.075, "c": 12.935, "beta": 128.83}, "sites": [["Ca", "4e", 0.2259, 0.2253, 0.0228], ["S", "4e", 0.0556, 0.0763, 0.2128], ["S", "4e", 0.2961, 0.612, 0.1388], ["S", "4e", 0.3533, 0.6645, 0.502], ["O", "4e", 0.0078, 0.5759, 0.6728], ["O", "4e", 0.0918, 0.6552, 0.0795], ["O", "4e", 0.1182, 0.1609, 0.1497], ["O", "4e", 0.1646, 0.1045, 0.3511], ["O", "4e", 0.1784, 0.6497, 0.3488], ["O", "4e", 0.3196, 0.5644, 0.5716], ["O", "4e", 0.328, 0.0423, 0.6338], ["O", "4e", 0.3299, 0.6721, 0.0273], ["O", "4e", 0.4526, 0.6863, 0.26], ["O", "4e", 0.4608, 0.1578, 0.9793]], "relaxed_in": "r²SCAN", "starting_structure": "a calculated one from the Materials Project"}, "ground_state": {"method": "r²SCAN", "program": "dft", "energy_above_hull_meV_per_atom": 0, "magnetic_order": "none"}, "notes_on_the_results": {"notes": ["The zone's boundary is listed only where a wave doubles the cell. The softest mode there has 85% of its kinetic energy on O. O moves furthest."]}, "run_times": {"this_property": ["r²SCAN single point, 382 runs: from 10 s (56 atoms, 16 k-points) to 57 s (112 atoms, 8 k-points) on 16 vCPUs (AMD EPYC), summing to 3.2 h.", "r²SCAN DFPT permittivity and Born charges with their ground state (56 atoms, 12 k-points, further k-points of its own for the field's response): 32 s on 16 vCPUs (AMD EPYC).", "phonopy, phonon spectrum and thermal properties from given force constants (56 atoms): 60 s on 4 vCPUs (Intel Xeon).", "phonopy, phonon density of states from given force constants (56 atoms): 6 s on 4 vCPUs (AMD EPYC).", "phonopy, phonon dispersion from given force constants (56 atoms): 3 s on 4 vCPUs (AMD EPYC).", "Together these used 52 vCPU-hours."]}}